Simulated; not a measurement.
{"molecule": "Mo(NtBu)(NH2)", "what": "How amido(tert-butylimido)molybdenum ionises, takes up an electron and breaks into ions, in the gas", "formula": "C4H11MoN2", "ligands": {"NtBu": "tert-butylimido", "NH2": "amido"}, "about": "Each species is calculated as one molecule in vacuum, in its lowest form found. Molecules are chosen to fill series, and some have never been made.", "series": ["The ions of Mo(NtBu)X, in the gas", "The ions of Mo(NtBu)ₙ(NH2), in the gas", "The ions of Mo(NtBu)(NH2)ₙ, in the gas", "Ions by the loss of NtBu from Mo(NtBu)X, in the gas", "Ions by the loss of NtBu from Mo(NtBu)(NH2)ₙ, in the gas", "Ions by the loss of X from Mo(NtBu)X, in the gas", "Ions by the loss of NH2 from Mo(NtBu)ₙ(NH2), in the gas"], "method": {"program": "PySCF 2.15.1, with density fitting. Our own code converges most of its orbitals, by direct minimisation, moves the atoms, and does some of its sums in a faster order.", "structures": "Relaxed in ωB97X-D3(BJ) and def2-TZVP (def2-SVP on C and H past 12 atoms), with core potentials beyond Kr, and with diffuse s and p functions for an anion. Differences of its forces gave the harmonic vibrations. Hirshfeld's charges and spins rest on spherical, spin-restricted Hartree–Fock atoms in their ground configurations, with fractional fillings.", "search": "A neutral's shapes, conformers and spins were searched with the learned potential OrbMol-v2, and then with DFT. Each ion was relaxed in its likely spins, first in def2-SVP, from the neutral's structure, from forms that the potential proposed and, with up to 8 atoms, from stretched and bent ones. It's the lowest form that any start reached, even if its bonds changed. Other isomers weren't searched for, and may lie lower.", "energies": "Differences of single points on those structures, with all electrons and scalar relativity (X2C), in x2c-TZVPPall with diffuse s, p and d functions (on H, x2c-TZVPall with a diffuse s). Each electronic state is the lowest found in ωB97X-D3(BJ), and the other methods start from it. Open shells are unrestricted, and so is a singlet where that was found to lower it. The main method is ωB97M-V, whose VV10 term is added after convergence, and B2GP-PLYP is a double hybrid. Each species has the spin that is lowest in ωB97M-V, unless all three other functionals put another lower. PBE0, and r²SCAN more so, tend to spread a hole or an extra electron too widely, which makes such ions too stable. An anion counts only if it holds its electron, in ωB97M-V and at its own structure, since the energy of one that doesn't depends on the basis.", "CCSD(T)": "On BHandHLYP's determinant of the same state, in x2c-QZVPPall with diffuse s to f functions (on H, x2c-TZVPPall with diffuse s and p). The empty orbitals are cut to the natural ones with fillings over about 10⁻⁴, and MP2 adds the rest. The valence is correlated, with the outer core of groups 1 to 12 and the filled d shell of groups 13 and 14. It isn't extrapolated to a complete basis.", "shared_terms": "Every method's value includes the same spin–orbit shift, from two-component X2C with Boettger's screening, in a split-valence basis, with 30% exact and 70% non-collinear Slater exchange, whose spin part is scaled where a transition metal's spin would otherwise change. In tests that scaling itself lowered a state by up to 0.14 eV (2% of an ionisation energy), and which states had it isn't recorded. The shift can also miss much of a degenerate level's lowering, which matters most in small radicals of heavy metals. Adiabatic values and thresholds are for 0 K, with the same unscaled zero-point energies. Vertical ones have none. An affinity is positive where the anion lies below the neutral.", "neutrals_whose_search_was_refined_in_PBE0-D3(BJ)_in_dft": ["NH2"]}, "checks_against_measurements": ["On 24 measured vertical ionisation energies of transition metals' compounds (d⁰ and d¹⁰ halides and oxides, metallocenes and two carbonyls), ωB97M-V is off by a mean of 0.22 eV (2.3%), which passes the limit of 5% that was set beforehand, as do its trends. It had no case like this one, so this counts as unchecked.", "On 23 measured adiabatic ionisation energies of transition metals' compounds (small oxides, carbonyls, Cp compounds and three monofluorides), ωB97M-V is off by a mean of 0.22 eV (2.9%), which passes the limit of 5% that was set beforehand, as do its trends. It had no case like this one, so this counts as unchecked.", "On 36 measured adiabatic electron affinities of transition metals' compounds (mostly oxides and carbonyls, with only two halides), ωB97M-V is off by a mean of 0.20 eV (9.8%), which passes the limit of 12% that was set beforehand, as do its trends. It had no case like this one, so this counts as unchecked.", "On 14 measured vertical detachment energies (two thirds of them of metal halides' closed-shell anions), ωB97M-V is off by a mean of 0.13 eV (2.7%), but that is too few to judge. It gave no value for 1 more. Its mean signed error is -2.0%, and its largest is 0.22 eV. Its differences between related molecules are 17% off, and 5 of the 5 that are clearly not zero have the right sign. The other methods' mean errors are PBE0-D3(BJ) 11.1% on 14, r²SCAN-D4 15.0% on 14, B2GP-PLYP-D3(BJ) 5.4% on 14, CCSD(T) 1.2% on 14.", "On 16 measured thresholds of dissociative ionisation (of halomethanes, three hydrides and three carbonyls), ωB97M-V is off by a mean of 0.25 eV (2.1%), which passes the limit of 3% that was set beforehand, as do its trends. It had no case like this one, so this counts as unchecked.", "Vertical affinities and the other thresholds have no check of their own."], "check_of_the_search": "120 of these molecules, of up to 25 atoms, were drawn at random and calculated again from other starts, with twice the search. Of 63 main-group ones, 59 kept their ionisation energies and adiabatic affinity within 0.05 eV (about 0.5% of an ionisation energy), and in 1 a value changed by over 0.2 eV or only one search found the ion. Of 57 with a transition metal, 54 kept their ionisation energies and adiabatic affinity within 0.05 eV (about 0.5% of an ionisation energy), and in none a value changed by over 0.2 eV or only one search found the ion.", "check_in_a_second_code": "Psi4 1.11 repeated ωB97M-V's single points for 56 small molecules drawn at random, from its own first guess and with no search for the electronic state. Of 99 adiabatic ionisation energies and affinities, 88 agree within 0.02 eV (about 0.2% of an ionisation energy, or 1% of an affinity), and 9 differ by over 0.1 eV. In 8 of those Psi4's total energies are the higher, as they would be if it stopped in a higher state. The median difference is 0.3 meV. ", "doubts": ["Some of these results are doubtful; see the notes after them."], "ionisation": {"vertical_ionisation_energy": {"eV": {"ωB97M-V": 7.21, "PBE0-D3(BJ)": 7.28, "r²SCAN-D4": 7.38, "B2GP-PLYP-D3(BJ)": 7.33, "CCSD(T)": 7.37}, "agreement": "They agree on its sign, and span 0.17 eV (2% of ωB97M-V's).", "of_which_eV": {"spin–orbit": 0.0}}, "adiabatic_ionisation_energy": {"eV": {"ωB97M-V": 6.58, "PBE0-D3(BJ)": 6.52, "r²SCAN-D4": 6.48, "B2GP-PLYP-D3(BJ)": 6.57, "CCSD(T)": 6.59}, "agreement": "They agree on its sign, and span 0.11 eV (2% of ωB97M-V's).", "of_which_eV": {"zero-point": 0.03, "spin–orbit": 0.0}}, "the_ion's_relaxation_from_the_neutral's_structure_in_ωB97M-V_eV": -0.66, "the_orbital_that_is_emptied_in_ωB97M-V": {"percent_on": {"Mo 5s": 47, "Mo 4d": 41, "N 2p": 6}, "rms_radius_Å": 1.7, "without_that_electron_it_is_a": "triplet"}}, "attachment": {"vertical_electron_affinity": {"eV": {"ωB97M-V": 0.79, "PBE0-D3(BJ)": 0.51, "r²SCAN-D4": 0.45, "B2GP-PLYP-D3(BJ)": 0.65, "CCSD(T)": 0.77}, "agreement": "They agree on its sign, and span 0.34 eV (43% of ωB97M-V's).", "of_which_eV": {"spin–orbit": 0.0}}, "adiabatic_electron_affinity": {"eV": {"ωB97M-V": 0.9, "PBE0-D3(BJ)": 0.59, "r²SCAN-D4": 0.52, "B2GP-PLYP-D3(BJ)": 0.78, "CCSD(T)": 0.9}, "agreement": "They agree on its sign, and span 0.38 eV (42% of ωB97M-V's).", "of_which_eV": {"zero-point": 0.05, "spin–orbit": 0.0}}, "anion's_vertical_detachment_energy": {"eV": {"ωB97M-V": 0.9, "PBE0-D3(BJ)": 0.59, "r²SCAN-D4": 0.51, "B2GP-PLYP-D3(BJ)": 0.79, "CCSD(T)": 0.86}, "agreement": "They agree on its sign, and span 0.39 eV (43% of ωB97M-V's).", "of_which_eV": {"spin–orbit": 0.01}}, "the_ion's_relaxation_from_the_neutral's_structure_in_ωB97M-V_eV": -0.06, "the_extra_electron's_orbital_in_the_relaxed_anion_in_ωB97M-V": {"percent_on": {"Mo 5s": 64, "Mo 4d": 30}, "rms_radius_Å": 2.3, "without_that_electron_it_is_a": "quartet"}}, "breaking": {"a_threshold_is": "The least energy that an electron has to bring, for two parts at rest in their lowest forms. An ion can appear later than that, since no barrier or rate of breaking is calculated, and attachment happens only at the molecule's resonances, which aren't calculated either. A negative threshold means that the step gives out energy. To break a bond into neutrals or an ion pair, an electron usually has to excite the molecule first, which can take several eV more than the energy given. Only the breaks that are listed were calculated, and another, such as one within a ligand or the loss of H2 or HX, may need less.", "breaks": [{"parts": [{"species": "Mo(NH2)", "name": "amidomolybdenum", "spins": {"Mo(NH2)": "sextet", "Mo(NH2)⁺": "quintet", "Mo(NH2)⁻": "quintet"}, "in_ωB97M-V_eV": {"adiabatic ionisation energy": 6.75, "adiabatic electron affinity": 0.61}}, {"species": "NtBu", "name": "tert-butylnitrene", "spins": {"NtBu": "triplet", "NtBu⁺": "doublet", "NtBu⁻": "doublet"}, "in_ωB97M-V_eV": {"adiabatic ionisation energy, to NtBu⁺ (rearranged)": 6.0, "adiabatic electron affinity": 0.28}, "notes": ["NtBu⁺ has 1 stretched or broken C–C bond (2.60 Å) and 1 new C–N contact at a bonding distance (1.42 Å)."]}], "thresholds": [{"bond dissociation energy at 0 K": "Mo(NtBu)(NH2) → Mo(NH2) + NtBu", "eV": {"ωB97M-V": 4.55, "PBE0-D3(BJ)": 4.52, "r²SCAN-D4": 4.57, "B2GP-PLYP-D3(BJ)": 5.02, "CCSD(T)": 4.99}, "agreement": "They agree on its sign, and span 0.50 eV (11% of ωB97M-V's).", "of_which_eV": {"zero-point": -0.14, "spin–orbit": 0.0}}, {"dissociative ionisation": "e⁻ + Mo(NtBu)(NH2) → Mo(NH2)⁺ + NtBu + 2 e⁻", "eV": {"ωB97M-V": 11.3, "PBE0-D3(BJ)": 11.28, "r²SCAN-D4": 11.35, "B2GP-PLYP-D3(BJ)": 11.74, "CCSD(T)": 11.7}, "agreement": "They agree on its sign, and span 0.46 eV (4% of ωB97M-V's).", "of_which_eV": {"zero-point": -0.09, "spin–orbit": 0.0}, "dissociation_energy_of_Mo(NtBu)(NH2)⁺_into_these_in_ωB97M-V_eV": 4.71}, {"dissociative ionisation": "e⁻ + Mo(NtBu)(NH2) → Mo(NH2) + NtBu⁺ (rearranged) + 2 e⁻", "eV": {"ωB97M-V": 10.55, "PBE0-D3(BJ)": 10.44, "r²SCAN-D4": 10.47, "B2GP-PLYP-D3(BJ)": 11.02, "CCSD(T)": 11.14}, "agreement": "They agree on its sign, and span 0.70 eV (7% of ωB97M-V's).", "of_which_eV": {"zero-point": -0.14, "spin–orbit": 0.0}, "dissociation_energy_of_Mo(NtBu)(NH2)⁺_into_these_in_ωB97M-V_eV": 3.97}, {"dissociative attachment": "e⁻ + Mo(NtBu)(NH2) → Mo(NH2)⁻ + NtBu", "eV": {"ωB97M-V": 3.94, "PBE0-D3(BJ)": 4.12, "r²SCAN-D4": 4.17, "B2GP-PLYP-D3(BJ)": 4.5, "CCSD(T)": 4.3}, "agreement": "They agree on its sign, and span 0.56 eV (14% of ωB97M-V's).", "of_which_eV": {"zero-point": -0.13, "spin–orbit": 0.0}, "dissociation_energy_of_Mo(NtBu)(NH2)⁻_into_these_in_ωB97M-V_eV": 4.84}, {"dissociative attachment": "e⁻ + Mo(NtBu)(NH2) → Mo(NH2) + NtBu⁻", "eV": {"ωB97M-V": 4.27, "PBE0-D3(BJ)": 4.32, "r²SCAN-D4": 4.28, "B2GP-PLYP-D3(BJ)": 4.77, "CCSD(T)": 4.67}, "agreement": "They agree on its sign, and span 0.50 eV (12% of ωB97M-V's).", "of_which_eV": {"zero-point": -0.22, "spin–orbit": 0.0}, "dissociation_energy_of_Mo(NtBu)(NH2)⁻_into_these_in_ωB97M-V_eV": 5.17}, {"ion pair": "e⁻ + Mo(NtBu)(NH2) → Mo(NH2)⁻ + NtBu⁺ (rearranged) + e⁻", "eV": {"ωB97M-V": 9.94, "PBE0-D3(BJ)": 10.04, "r²SCAN-D4": 10.07, "B2GP-PLYP-D3(BJ)": 10.51, "CCSD(T)": 10.45}, "agreement": "They agree on its sign, and span 0.57 eV (6% of ωB97M-V's).", "of_which_eV": {"zero-point": -0.13, "spin–orbit": 0.0}}]}, {"parts": [{"species": "Mo(NtBu)", "name": "(tert-butylimido)molybdenum", "spins": {"Mo(NtBu)": "triplet", "Mo(NtBu)⁺": "quartet", "Mo(NtBu)⁻": "quartet"}, "in_ωB97M-V_eV": {"adiabatic ionisation energy": 5.99, "adiabatic electron affinity": 0.8}}, {"species": "NH2", "name": "amino radical", "spins": {"NH2": "doublet", "NH2⁺": "triplet", "NH2⁻": "singlet"}, "in_ωB97M-V_eV": {"adiabatic ionisation energy": 11.11, "adiabatic electron affinity": 0.67}}], "thresholds": [{"bond dissociation energy at 0 K": "Mo(NtBu)(NH2) → Mo(NtBu) + NH2", "eV": {"ωB97M-V": 3.97, "PBE0-D3(BJ)": 4.19, "r²SCAN-D4": 4.29, "B2GP-PLYP-D3(BJ)": 4.06, "CCSD(T)": 3.93}, "agreement": "They agree on its sign, and span 0.36 eV (9% of ωB97M-V's).", "of_which_eV": {"zero-point": -0.14, "spin–orbit": -0.01}}, {"dissociative ionisation": "e⁻ + Mo(NtBu)(NH2) → Mo(NtBu)⁺ + NH2 + 2 e⁻", "eV": {"ωB97M-V": 9.96, "PBE0-D3(BJ)": 9.85, "r²SCAN-D4": 9.81, "B2GP-PLYP-D3(BJ)": 10.06, "CCSD(T)": 9.97}, "agreement": "They agree on its sign, and span 0.25 eV (3% of ωB97M-V's).", "of_which_eV": {"zero-point": -0.14, "spin–orbit": 0.0}, "dissociation_energy_of_Mo(NtBu)(NH2)⁺_into_these_in_ωB97M-V_eV": 3.38}, {"dissociative ionisation": "e⁻ + Mo(NtBu)(NH2) → Mo(NtBu) + NH2⁺ + 2 e⁻", "eV": {"ωB97M-V": 15.08, "PBE0-D3(BJ)": 15.28, "r²SCAN-D4": 15.38, "B2GP-PLYP-D3(BJ)": 15.14, "CCSD(T)": 15.06}, "agreement": "They agree on its sign, and span 0.32 eV (2% of ωB97M-V's).", "of_which_eV": {"zero-point": -0.2, "spin–orbit": -0.01}, "dissociation_energy_of_Mo(NtBu)(NH2)⁺_into_these_in_ωB97M-V_eV": 8.5}, {"dissociative attachment": "e⁻ + Mo(NtBu)(NH2) → Mo(NtBu)⁻ + NH2", "eV": {"ωB97M-V": 3.18, "PBE0-D3(BJ)": 3.33, "r²SCAN-D4": 3.28, "B2GP-PLYP-D3(BJ)": 3.44, "CCSD(T)": 3.16}, "agreement": "They agree on its sign, and span 0.28 eV (9% of ωB97M-V's).", "of_which_eV": {"zero-point": -0.18, "spin–orbit": -0.01}, "dissociation_energy_of_Mo(NtBu)(NH2)⁻_into_these_in_ωB97M-V_eV": 4.08}, {"dissociative attachment": "e⁻ + Mo(NtBu)(NH2) → Mo(NtBu) + NH2⁻", "eV": {"ωB97M-V": 3.3, "PBE0-D3(BJ)": 3.65, "r²SCAN-D4": 3.76, "B2GP-PLYP-D3(BJ)": 3.41, "CCSD(T)": 3.21}, "agreement": "They agree on its sign, and span 0.55 eV (17% of ωB97M-V's).", "of_which_eV": {"zero-point": -0.15, "spin–orbit": -0.01}, "dissociation_energy_of_Mo(NtBu)(NH2)⁻_into_these_in_ωB97M-V_eV": 4.2}, {"ion pair": "e⁻ + Mo(NtBu)(NH2) → Mo(NtBu)⁺ + NH2⁻ + e⁻", "eV": {"ωB97M-V": 9.29, "PBE0-D3(BJ)": 9.3, "r²SCAN-D4": 9.28, "B2GP-PLYP-D3(BJ)": 9.42, "CCSD(T)": 9.25}, "agreement": "They agree on its sign, and span 0.17 eV (2% of ωB97M-V's).", "of_which_eV": {"zero-point": -0.15, "spin–orbit": 0.0}}]}], "notes": ["In ωB97M-V the lowest dissociative ionisation here is e⁻ + Mo(NtBu)(NH2) → Mo(NtBu)⁺ + NH2 + 2 e⁻, at 9.96 eV. It's the lowest in the other methods too.", "In ωB97M-V the lowest dissociative attachment here is e⁻ + Mo(NtBu)(NH2) → Mo(NtBu)⁻ + NH2, at 3.18 eV. Another is lower in B2GP-PLYP-D3(BJ)."]}, "structures": [{"species": "Mo(NtBu)(NH2)", "spin": "quartet", "⟨S²⟩_in_ωB97M-V": 3.79, "spins_relaxed": ["doublet", "quartet"], "starts_relaxed": {"by the learned potential": 66, "by DFT": 6}, "in_ωB97X-D3(BJ)": {"parts": [{"part": "Mo", "count": 1, "Hirshfeld_charge_e": 0.47, "Hirshfeld_spin": 2.98}, {"part": "NtBu", "count": 1, "distances_Å": {"Mo–N": 1.726}, "Hirshfeld_charge_e": -0.25, "Hirshfeld_spin": -0.04}, {"part": "NH2", "count": 1, "distances_Å": {"Mo–N": 1.992}, "Hirshfeld_charge_e": -0.22, "Hirshfeld_spin": 0.07}], "angles_degrees": {"N–Mo–N": [142]}, "zero_point_energy_eV": 4.114, "atoms_Å": "Mo 0.000 0.000 0.000; C 1.819 2.568 -2.417; C 0.353 2.189 -2.168; C -0.360 3.296 -1.380; C -0.366 1.929 -3.499; N 0.330 0.961 -1.396; H 2.340 2.737 -1.462; H 1.886 3.488 -3.021; H 2.339 1.759 -2.953; H -0.360 4.243 -1.944; H 0.144 3.466 -0.416; H -1.405 3.011 -1.180; H -1.412 1.637 -3.318; H 0.128 1.113 -4.048; H -0.357 2.833 -4.129; N -0.750 0.106 1.842; H -1.129 0.908 2.328; H -0.809 -0.695 2.463"}}, {"species": "Mo(NtBu)(NH2)⁺", "spin": "triplet", "⟨S²⟩_in_ωB97M-V": 2.05, "spins_relaxed": ["singlet", "triplet", "quintet"], "electronic_energies_of_other_low_spins_over_this_one_eV": {"singlet": {"ωB97M-V": 0.36, "PBE0-D3(BJ)": 0.39, "r²SCAN-D4": 0.32, "B2GP-PLYP-D3(BJ)": 0.08, "note": "This is a mixture of spins (⟨S²⟩ is 0.96 in ωB97M-V), so the pure singlet's gap may differ much. It's probably about twice as large."}}, "starts_relaxed": {"by the learned potential": 60, "by DFT": 7}, "in_ωB97X-D3(BJ)": {"parts": [{"part": "Mo", "count": 1, "Hirshfeld_charge_e": 0.93, "Hirshfeld_spin": 2.09}, {"part": "NtBu", "count": 1, "distances_Å": {"Mo–N": 1.677}, "Hirshfeld_charge_e": 0.09, "Hirshfeld_spin": -0.14}, {"part": "NH2", "count": 1, "distances_Å": {"Mo–N": 1.91}, "Hirshfeld_charge_e": -0.02, "Hirshfeld_spin": 0.05}], "angles_degrees": {"N–Mo–N": [111]}, "zero_point_energy_eV": 4.144, "atoms_Å": "Mo 0.000 0.000 0.000; C 1.402 2.917 -2.230; C -0.022 2.419 -1.952; C -0.818 3.417 -1.106; C -0.757 2.061 -3.250; N 0.104 1.182 -1.185; H 1.935 3.134 -1.293; H 1.349 3.845 -2.818; H 1.975 2.176 -2.806; H -0.931 4.359 -1.663; H -0.297 3.636 -0.162; H -1.823 3.029 -0.880; H -1.763 1.667 -3.039; H -0.195 1.315 -3.831; H -0.865 2.967 -3.864; N -1.012 0.622 1.496; H -0.644 1.267 2.191; H -2.027 0.683 1.500"}}, {"species": "Mo(NtBu)(NH2)⁻", "spin": "triplet", "⟨S²⟩_in_ωB97M-V": 2.06, "spins_relaxed": ["singlet", "triplet", "quintet"], "electronic_energies_of_other_low_spins_over_this_one_eV": {"singlet": {"ωB97M-V": 0.41, "PBE0-D3(BJ)": 0.3, "r²SCAN-D4": 0.09, "B2GP-PLYP-D3(BJ)": 0.22, "note": "This is a mixture of spins (⟨S²⟩ is 1.00 in ωB97M-V), so the pure singlet's gap may differ much. It's probably about twice as large."}}, "starts_relaxed": {"by the learned potential": 84, "by DFT": 7}, "in_ωB97X-D3(BJ)": {"parts": [{"part": "Mo", "count": 1, "Hirshfeld_charge_e": -0.09, "Hirshfeld_spin": 2.07}, {"part": "NtBu", "count": 1, "distances_Å": {"Mo–N": 1.747}, "Hirshfeld_charge_e": -0.56, "Hirshfeld_spin": -0.09}, {"part": "NH2", "count": 1, "distances_Å": {"Mo–N": 2.025}, "Hirshfeld_charge_e": -0.36, "Hirshfeld_spin": 0.01}], "angles_degrees": {"N–Mo–N": [152]}, "zero_point_energy_eV": 4.067, "atoms_Å": "Mo 0.000 0.000 0.000; C 2.409 1.889 -2.079; C 0.963 1.610 -2.516; C 0.229 2.938 -2.766; C 0.960 0.764 -3.800; N 0.271 0.887 -1.481; H 2.409 2.472 -1.144; H 2.969 2.446 -2.852; H 2.926 0.937 -1.877; H 0.714 3.528 -3.566; H 0.214 3.534 -1.840; H -0.816 2.739 -3.053; H -0.077 0.542 -4.097; H 1.467 -0.196 -3.612; H 1.469 1.283 -4.632; N 0.646 -0.834 1.728; H -0.058 -1.305 2.293; H 1.535 -0.909 2.199"}}], "notes_on_the_results": {"doubts": ["ωB97M-V is 0.58 eV from CCSD(T) for e⁻ + Mo(NtBu)(NH2) → Mo(NH2) + NtBu⁺ (rearranged) + 2 e⁻ (and over 0.35 eV for 5 more thresholds), so the main value is unsure.", "CCSD(T) is unsure, since its triples move it by 0.65 eV for Mo(NtBu)(NH2) → Mo(NH2) + NtBu.", "In the reference determinant of B2GP-PLYP-D3(BJ), Mo(NtBu)(NH2)⁺ is a mixture of spins (⟨S²⟩ is 2.29, against 2.00 for a pure triplet), which makes B2GP-PLYP-D3(BJ) less sure.", "In the reference determinant of B2GP-PLYP-D3(BJ), Mo(NtBu)(NH2)⁻ is a mixture of spins (⟨S²⟩ is 2.31, against 2.00 for a pure triplet), which makes B2GP-PLYP-D3(BJ) less sure.", "Mo(NH2) keeps 1 imaginary mode, of up to 197i cm⁻¹, which pushing the atoms that way didn't remove.", "The methods disagree on the spin of Mo(NtBu): the quintet is lower in PBE0-D3(BJ) and r²SCAN-D4, by up to 0.35 eV. The relaxed Mo(NtBu) is taken as the triplet in every method.", "In the reference determinant of CCSD(T), Mo(NtBu) is a mixture of spins (⟨S²⟩ is 2.23, against 2.00 for a pure triplet), which makes CCSD(T) and B2GP-PLYP-D3(BJ) less sure.", "In the reference determinant of B2GP-PLYP-D3(BJ), Mo(NtBu)⁺ is a mixture of spins (⟨S²⟩ is 4.16, against 3.75 for a pure quartet), which makes B2GP-PLYP-D3(BJ) less sure.", "In the reference determinant of B2GP-PLYP-D3(BJ), Mo(NtBu)⁻ is a mixture of spins (⟨S²⟩ is 4.26, against 3.75 for a pure quartet), which makes B2GP-PLYP-D3(BJ) less sure.", "In the reference determinant of B2GP-PLYP-D3(BJ), Mo(NtBu)(NH2)⁺ at the neutral's structure is a mixture of spins (⟨S²⟩ is 2.24, against 2.00 for a pure triplet), which makes B2GP-PLYP-D3(BJ) less sure.", "In the reference determinant of B2GP-PLYP-D3(BJ), Mo(NtBu)(NH2)⁻ at the neutral's structure is a mixture of spins (⟨S²⟩ is 2.37, against 2.00 for a pure triplet), which makes B2GP-PLYP-D3(BJ) less sure."]}, "run_times": ["search over shapes, conformers and spins, with the learned potential OrbMol-v2, 4 runs (4 to 18 atoms): 16 to 113 s each on 4 vCPUs (AMD EPYC, Intel Xeon).", "ωB97X-D3(BJ) relaxations of a neutral species, with its vibrations, and its single points in four functionals and with spin–orbit coupling, and its ions at that structure, its Hartree–Fock orbitals and its dipole in small fields, in PySCF, 2 runs (15 to 18 atoms): 1,207 to 2,391 s each on 8 vCPUs (AMD EPYC, Intel Xeon).", "CCSD(T) in a quadruple-zeta basis, in PySCF, 6 runs (18 atoms): 6,041 to 15,367 s each on 32 vCPUs (AMD EPYC, Intel Xeon).", "search over the ions' shapes, conformers and spins, with the learned potential OrbMol-v2, 5 runs (3 to 18 atoms): 15 to 246 s each on 4 vCPUs (AMD EPYC).", "ωB97X-D3(BJ) relaxations of a cation, with its vibrations, and its single points in four functionals and with spin–orbit coupling, in PySCF, 2 runs (15 to 18 atoms): 643 to 1,825 s each on 8 vCPUs (AMD EPYC).", "ωB97X-D3(BJ) relaxations of an anion, with its vibrations, and its single points in four functionals and with spin–orbit coupling, in PySCF, 2 runs (15 to 18 atoms): 1,260 to 2,618 s each on 8 vCPUs (AMD EPYC).", "ωB97X-D3(BJ) relaxations of a neutral species, with its vibrations, and its single points in four functionals and with spin–orbit coupling, and its ions at that structure, its Hartree–Fock orbitals and its dipole in small fields, in PySCF, 3 runs (3 to 14 atoms): 36 to 732 s each on 4 vCPUs (AMD EPYC, Intel Xeon).", "CCSD(T) in a quadruple-zeta basis, in PySCF, 9 runs (4 to 14 atoms): 93 to 909 s each on 8 vCPUs (AMD EPYC, Intel Xeon).", "ωB97X-D3(BJ) relaxations of a cation, with its vibrations, and its single points in four functionals and with spin–orbit coupling, in PySCF, 3 runs (3 to 14 atoms): 22 to 588 s each on 4 vCPUs (AMD EPYC).", "ωB97X-D3(BJ) relaxations of an anion, with its vibrations, and its single points in four functionals and with spin–orbit coupling, in PySCF, 3 runs (3 to 14 atoms): 26 to 656 s each on 4 vCPUs (AMD EPYC, Intel Xeon).", "CCSD(T) in a quadruple-zeta basis, in PySCF, 6 runs (15 atoms): 3,464 to 8,628 s each on 16 vCPUs (AMD EPYC, Intel Xeon).", "CCSD(T) in a quadruple-zeta basis, in PySCF, 3 runs (3 atoms): 9 to 10 s each on 4 vCPUs (AMD EPYC)."]}